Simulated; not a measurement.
{"formula": "CsO2", "space_group": "C2/m", "property": "band gap and magnetic moments under pressure", "method": {"name": "r²SCAN, from cells of slightly less and more volume with the shape and atoms relaxed, at 0 K", "program": "dft", "known_error": "In our tests of r²SCAN on nine mostly stiff crystals without moments, the gap's dE/d ln V was on average 1.0 eV from the measured one and its dE/dP 7 meV per GPa, though a soft crystal's error per GPa can be many times that, and those tests say nothing of a magnet's slopes."}, "notes": ["The remaining notes are on the crystal's structure and ground state.", "Where the moments lie on non-metals, the gap in r²SCAN can be far narrower than a hybrid functional's.", "r²SCAN can choose the wrong magnetic order, or give one to a crystal that really has none."], "caution": "Some of these results are doubtful; see the notes after them.", "structure": {"cell": {"a": 8.625, "b": 4.154, "c": 4.614, "beta": 121.38}, "sites": [["Cs", "2a", 0, 0, 0], ["O", "4i", 0.4097, 0, 0.412]], "relaxed_in": "r²SCAN", "starting_structure": "a calculated one from the Materials Project"}, "values": {"gap_slope_with_pressure_meV_per_GPa": -51.2, "gap_slope_with_log_volume_eV": 1.02, "least_direct_gap_slope_with_log_volume_eV": 0.18, "log_moment_slope_with_log_volume": 0.04, "hydrostatic_bulk_modulus_GPa": 20.0}, "ground_state": {"method": "r²SCAN", "program": "dft", "energy_above_hull_meV_per_atom": 0, "band_gap_eV": 0.33, "magnetic_order": "ferromagnetic", "kind_of_order_is_decided_in_this_method": false}, "notes_on_the_results": {"notes": ["With 1% less and more volume (steps of 0.01 in ln V), and the shape and atoms relaxed, in the same magnetic order, the pressure changes by +0.21 and −0.19 GPa, which is a bulk modulus of 20.0 GPa. Each 1% of volume changes a by 0.29%, b by 0.52% and c by 0.17%, and the angles too.", "The r²SCAN gap changes by −10 meV when squeezed and by +10 meV when stretched, so dE/d ln V is 1.02 eV and dE/dP is −51.2 meV per GPa.", "The least direct gap changes by −2 meV when squeezed and by +2 meV when stretched, so its dE/d ln V is 0.18 eV and its dE/dP is −8.9 meV per GPa.", "The integral of the spin density's size, which is 0.36 μB per atom, changes by −0.04% when squeezed and by +0.04% when stretched, so d ln m/d ln V is 0.04. The net moment doesn't change.", "A slope of under 1 eV in the volume is within the method's error, so even its sign is unsure.", "The remaining notes are on the crystal's structure and ground state.", "The crystal's relaxation began in space group I4/mmm with 3 atoms in the primitive cell, and didn't keep that symmetry.", "The magnetic order is undecided, since an order that lay near or below parallel spins in rougher runs has no final run on this structure."]}, "run_times": {"this_property": ["r²SCAN relaxation in a fixed cell, 9 runs (6 atoms, 288 k-points, spin-polarised): from 11 s (1 step) to 17 s (4 steps) on 16 vCPUs (AMD EPYC), summing to 2.1 min.", "r²SCAN single point, 3 runs (3 atoms, 600 k-points, spin-polarised): 15 to 16 s each on 4 vCPUs (AMD EPYC), summing to 47 s.", "r²SCAN single point with band energies, 3 runs (3 atoms, 600 k-points, bands at 110 k-points, spin-polarised): 19 s each on 4 vCPUs (AMD EPYC), summing to 57 s.", "Together these used 40 vCPU-minutes."]}}